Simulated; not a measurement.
{"formula": "BaLa2CuO5", "space_group": "I4/mcm", "property": "band gap and magnetic moments under pressure", "method": {"name": "r²SCAN, from cells of slightly less and more volume with the shape and atoms relaxed, at 0 K", "program": "dft", "known_error": "In our tests of r²SCAN on nine mostly stiff crystals without moments, the gap's dE/d ln V was on average 1.0 eV from the measured one and its dE/dP 7 meV per GPa, though a soft crystal's error per GPa can be many times that, and those tests say nothing of a magnet's slopes."}, "notes": ["The remaining notes are on the crystal's structure and ground state.", "r²SCAN can choose the wrong magnetic order, or give one to a crystal that really has none."], "caution": "Some of these results are doubtful; see the notes after them.", "values": {"gap_slope_with_pressure_meV_per_GPa": -5.3, "gap_slope_with_log_volume_eV": 0.63, "least_direct_gap_slope_with_log_volume_eV": 0.51, "log_moment_slope_with_log_volume": 0.13, "hydrostatic_bulk_modulus_GPa": 119}, "structure": {"cell": {"a": 6.88, "c": 11.634}, "sites": [["Ba", "4a", 0, 0, 0.25], ["La", "8h", 0.1738, 0.6738, 0], ["Cu", "4b", 0, 0.5, 0.25], ["O", "4c", 0, 0, 0], ["O", "16l", 0.142, 0.642, 0.368]], "relaxed_in": "r²SCAN", "starting_structure": "a calculated one from the Alexandria database"}, "ground_state": {"method": "r²SCAN", "program": "dft", "energy_above_hull_meV_per_atom": 55, "band_gap_eV": 0.47, "magnetic_order": "antiferromagnetic"}, "notes_on_the_results": {"notes": ["With 2% less and more volume (steps of 0.02 in ln V), and the shape and atoms relaxed, in the same magnetic order, the pressure changes by +2.47 and −2.28 GPa, which is a bulk modulus of 119 GPa. Each 1% of volume changes a by 0.33% and c by 0.34%.", "The r²SCAN gap changes by −13 meV when squeezed and by +13 meV when stretched, so dE/d ln V is 0.63 eV and dE/dP is −5.3 meV per GPa.", "The least direct gap changes by −10 meV when squeezed and by +11 meV when stretched, so its dE/d ln V is 0.51 eV and its dE/dP is −4.3 meV per GPa.", "The integral of the spin density's size, which is 0.12 μB per atom, changes by −0.26% when squeezed and by +0.25% when stretched, so d ln m/d ln V is 0.13.", "Its elastic constants didn't settle whether the structure is mechanically stable, and these results are for it with its symmetry kept.", "A slope of under 1 eV in the volume is within the method's error, so even its sign is unsure.", "The remaining notes are on the crystal's structure and ground state.", "The crystal lies 55 meV per atom above another structure of this formula, one from our own calculations in space group P4/mbm.", "A distortion to a lower symmetry strains the crystal by up to 0.8% and shifts atoms by up to 0.06 Å, which is averaged out in the structure that is given.", "Without a U, the gap in r²SCAN of a compound with moments on an open d shell can be several times too narrow."]}, "run_times": {"this_property": ["r²SCAN relaxation in a fixed cell, 6 runs (36 atoms, 72 k-points, spin-polarised): from 48 s (1 step) to 2.0 min (6 steps) on 16 vCPUs (AMD EPYC), summing to 8.5 min.", "r²SCAN single point, 3 runs (18 atoms, spin-polarised): from 19 s to 21 s (both of those: 128 k-points) on 16 vCPUs (AMD EPYC), summing to 60 s.", "r²SCAN single point with band energies, 3 runs (18 atoms, bands at 41 k-points, spin-polarised): from 34 s (128 k-points) to 39 s (144 k-points) on 16 vCPUs (AMD EPYC), summing to 1.8 min.", "Together these used 3.0 vCPU-hours."]}}